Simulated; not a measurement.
{"step": "2 NH* → NH2* + N*", "face": "Rh(211)", "about": "Part of a network of reactions for the thermal atomic layer deposition of Rh on itself. The slab was cut from the crystal at rev-vdW-DF2's lattice (a = 3.811 Å), and is 8.4 Å thick, with its lowest 50% of atoms held. It has (111) terraces three atoms wide, between (100) steps. In rev-vdW-DF2's tests of this slab with Cl, CO and an adatom, a finer k-mesh than the energies' moved an energy of adsorption by up to 0.02 eV (1.3%), a wider cell (where the site was the same) by 0.006 eV (0.4%), and more held layers by 0.03 eV (1.7%), where the percentages are of those energies' mean size. The clean slab has no moment in rev-vdW-DF2, but r²SCAN+rVV10 has a magnetic state that is 2 meV an atom lower, which isn't used.", "method": "Plane-wave PAW DFT in our DFT code. rev-vdW-DF2 made the structures and vibrations, from starts that learned potentials proposed, and r²SCAN+rVV10, optB88-vdW and RPBE are single points on those structures. optB88-vdW is close kin to rev-vdW-DF2, so their agreement shows little, and RPBE has no dispersion, so it binds large fragments too weakly. A star marks what is adsorbed. Each fragment is alone in its cell on a clean face, where a film that grows is crowded and rough. Energies are electronic, with no zero-point energy unless they say so. The slab is Rh72, with its lowest 36 atoms held, in a cell of 1.07 nm² by 25 Å, with a dipole correction. Its k-mesh is 2×2 shifted for structures and 3×3 for energies, which are extrapolated from a Gaussian smearing of 0.2 eV. Each energy had a search for lower electronic states. rev-vdW-DF2's also tested for a magnet, and the other methods have spin only where it found one. Wavenumbers are with the slab held still, so by the reduced mass the stretch of a bond to one of its atoms is too low, by up to about half where that atom is much the lighter. Reactants and products are each at their lowest found, and apart, from runs that aren't among those timed here. Atoms count as bonded within 1.22 times the sum of their covalent radii plus 0.1 Å, and hollows of different stacking aren't told apart.", "search": "The learned potential PET-MAD began 18 scans and 40 guesses with the bonds half made, and refined the lowest, which it also tried at 24 other places. Another learned potential climbed from 32 copies of the lowest tops. DFT tried 1 of the lowest paths, and a lower one may exist. Moves between sites and conformers are taken to be faster than the step. One calculator jumped between all these structures, which is the likely cause of any warning on its trajectory's energy.", "known_errors": ["Against 15 barriers of small molecules on Ru, Rh, Ir and NiAl, derived from measurements (three are those of functionals that match molecular beams, one of them RPBE), the mean absolute error was 0.41 eV (46% of the mean size) in rev-vdW-DF2, 0.50 (55%) in r²SCAN+rVV10, 0.35 (39%) in optB88-vdW and 0.16 (18%) in RPBE. On average rev-vdW-DF2 put the 7 from the gas 0.56 eV (77%) too low, the 5 splittings on the surface 0.29 eV (31%) too low and the 3 recombinations 0.28 eV (22%) too high. In rev-vdW-DF2, 29 differences between them of over 0.2 eV (0.87 on average) were 58% off, and 86% had the right sign. So rev-vdW-DF2 missed our pass mark (0.2 eV and 25%, with differences under 50% off and 85% right in sign). RPBE met it. Trends between faces are barely tested. No measured case had a halogen, a precursor or a large ligand, or was on Mo or a silicide.", "A random 162 steps were searched again on PET-MAD alone, about three times as hard and from another seed. In rev-vdW-DF2 its top was over 0.1 eV lower (about 14% of a typical barrier) in 24, and that much higher in 11. Only 10 of the lower ones were converged saddles that lead to the products, and those were at most 0.5 eV lower.", "As a test of the program alone, VASP made r²SCAN+rVV10 single points on the same structures for 1099 steps of smaller fragments without spin. Its barriers differed from our DFT code's by a mean 0.004 eV (0.6% of their mean size), and by at most 0.03."], "outcome": "The top is a saddle that was converged on DFT's forces, with a negative curvature along its mode. DFT relaxations from its two sides gave the structures before and after it. Those could stop at 0.05 eV/Å, so either may be a shelf and no true minimum.", "top_above_the_reactants_eV": {"rev-vdW-DF2": 0.9, "r²SCAN+rVV10": 0.89, "optB88-vdW": 0.92, "RPBE": 0.96, "range": "0.07 eV, 8% of their mean size (0.03 eV without RPBE)"}, "reaction_energy_eV": {"rev-vdW-DF2": -0.32, "r²SCAN+rVV10": -0.36, "optB88-vdW": -0.34, "RPBE": -0.45, "range": "0.13 eV, 35% of their mean size (0.04 eV without RPBE)", "signs": "agree"}, "rates": {"about": "By transition-state theory, at kT/h over the highest in free energy of the top and the two sides, with no tunnelling, diffusion or count of equivalent paths. Where two fragments meet, a constant is per site, and is to be multiplied by both coverages. The adsorbate's atoms vibrate harmonically on a rigid slab, with imaginary modes and those under 50 cm⁻¹ raised to that, which understates the entropy of what is loosely bound.", "°C": [200, 300, 400], "forward": {"rev-vdW-DF2_zero_point_change_to_the_top_eV": -0.12, "rev-vdW-DF2_prefactor_over_the_top_at_300_°C_per_s": "7.7e+12", "log10_rate_constant_per_s": {"rev-vdW-DF2": [4.5, 6.0, 7.1], "r²SCAN+rVV10": [4.7, 6.1, 7.2], "optB88-vdW": [4.3, 5.8, 6.9], "RPBE": [3.9, 5.5, 6.6], "range": [0.8, 0.6, 0.6], "range_without_RPBE": [0.4, 0.3, 0.3]}}, "backward": {"rev-vdW-DF2_zero_point_change_to_the_top_eV": -0.15, "rev-vdW-DF2_prefactor_over_the_top_at_300_°C_per_s": "2.7e+12", "log10_rate_constant_per_s": {"rev-vdW-DF2": [1.1, 3.1, 4.5], "r²SCAN+rVV10": [0.7, 2.8, 4.2], "optB88-vdW": [0.6, 2.6, 4.1], "RPBE": [-1.0, 1.4, 3.1], "range": [2.1, 1.7, 1.4], "range_without_RPBE": [0.5, 0.5, 0.4]}}}, "in_rev-vdW-DF2": {"apart": {"NH*": "N to 3 Rh", "NH2*": "N to 2 Rh", "N*": "N to 3 Rh"}, "along_the_path": {"before": {"eV_against_the_top_on_the_structures_mesh": -0.29, "parting_N3–H4_Å": 1.03, "forming_N1–H4_Å": 2.46, "bonded": "N to 2 Rh; N to 3 Rh"}, "top": {"eV_against_the_top_on_the_structures_mesh": 0.0, "parting_N3–H4_Å": 1.2, "forming_N1–H4_Å": 1.39, "bonded": "N to 2 Rh; N to 3 Rh"}, "after": {"eV_against_the_top_on_the_structures_mesh": -0.64, "parting_N3–H4_Å": 2.63, "forming_N1–H4_Å": 1.03, "bonded": "N to 2 Rh; N to 3 Rh"}}, "at_the_top": {"bonds_to_the_slab_Å": {"N1–Rh(s)": [1.98, 1.98], "N3–Rh(s)": [1.91, 1.98, 1.98]}, "own_bonds_Å": {"N1–H2": 1.03, "N3–H4": 1.2}, "bader_charge_e": -0.94, "bader_charges_e": {"N1": -0.95, "H2": 0.37, "N3": -0.83, "H4": 0.47}, "work_function_eV": {"clean": 5.15, "with_it": 4.89}, "d_band_centre_of_the_bonded_atoms_when_clean_eV": -1.76, "largest_move_of_a_slab_atom_Å": 0.14, "wavenumbers_cm-1": "1142i 360 390 406 477 523 662 719 760 1094 1488 3309", "structure_Å": "N1 0.00 0.00 1.33; H2 -0.17 -0.21 2.33; N3 1.35 1.65 0.06; H4 0.85 1.04 0.96; Rh(s) -1.51 0.34 0.10; Rh(s) 0.63 -1.41 0.10; Rh(s) 2.09 0.39 -1.28; Rh(s) -0.03 2.13 -1.28; Rh(s) 2.48 3.03 -0.60"}}, "run_times": ["a search for a fragment's poses with the learned potential PET-MAD (74 atoms): 87 s on 16 vCPUs (AMD EPYC).", "a search for a step's saddles with the learned potential PET-MAD (76 atoms): 1,732 s on 16 vCPUs (AMD EPYC 9755).", "rev-vdW-DF2 search for a saddle and its ends in our DFT code, with the learned potential PET-MAD choosing the steps (76 atoms): 982 s on 16 vCPUs (AMD EPYC 9755).", "rev-vdW-DF2 relaxation of a slab in our DFT code (72 atoms): 34 s on 16 vCPUs (AMD EPYC).", "rev-vdW-DF2 single point on a slab in our DFT code, with a search for lower electronic states, 3 runs (72 to 76 atoms): 25 to 675 s each on 16 vCPUs (AMD EPYC, AMD EPYC 9755).", "r²SCAN+rVV10 single point on a slab in our DFT code, with a search for lower electronic states, 2 runs (72 to 76 atoms): 122 to 374 s each on 16 vCPUs (AMD EPYC, AMD EPYC 9755).", "optB88-vdW single point on a slab in our DFT code, with a search for lower electronic states, 2 runs (72 to 76 atoms): 38 to 115 s each on 16 vCPUs (AMD EPYC, AMD EPYC 9755).", "RPBE single point on a slab in our DFT code, with a search for lower electronic states, 2 runs (72 to 76 atoms): 29 to 92 s each on 16 vCPUs (AMD EPYC, AMD EPYC 9755).", "searches for saddles and their ends with a learned potential, and not DFT (76 atoms): 26 s on one shared H100.", "rev-vdW-DF2 force constants of an adsorbate by finite differences in our DFT code (76 atoms): 800 s on 16 vCPUs (AMD EPYC 9755)."]}